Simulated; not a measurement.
{"fragment": "MoF6", "formula": "MoF6", "face": "Mo₅Si₃(110)", "about": "Part of a network of reactions for the thermal atomic layer deposition of Mo5Si3 on itself. The slab was cut from the crystal at rev-vdW-DF2's lattice (a = 9.661, c = 4.905 Å), and is 6.8 Å thick, with its lowest 39% of atoms held and Si outermost. In rev-vdW-DF2 it had the lowest surface energy of 18 endings of 3 low-index faces that aren't polar, each in its smallest cell, at chemical potentials midway between those of the film's equilibria with its two neighbouring solids. In rev-vdW-DF2's tests of this slab with Cl, CO and an adatom, a finer k-mesh than the energies' moved an energy of adsorption by up to 0.01 eV (0.7%), a wider cell (where the site was the same) by 0.010 eV (0.5%), and more held layers by 0.11 eV (5.8%), where the percentages are of those energies' mean size.", "method": "Plane-wave PAW DFT. rev-vdW-DF2 made the structures and vibrations, from starts that learned potentials proposed, and r²SCAN+rVV10, optB88-vdW and RPBE are single points on those structures. optB88-vdW is close kin to rev-vdW-DF2, so their agreement shows little, and RPBE has no dispersion, so it binds large fragments too weakly. A star marks what is adsorbed. Each fragment is alone in its cell on a clean face, where a film that grows is crowded and rough. Energies are electronic, with no zero-point energy unless they say so. The slab is Mo30Si24, with its lowest 21 atoms held, in a cell of 1.01 nm² by 25 Å, with a dipole correction. Its k-mesh is 2×2 shifted for structures and 3×3 for energies, which are extrapolated from a Gaussian smearing of 0.2 eV. Each energy had a search for lower electronic states. rev-vdW-DF2's also tested for a magnet, and the other methods have spin only where it found one. Free molecules and solids were relaxed in rev-vdW-DF2 too, in cells and meshes of their own, and each method has one cutoff for them and the slab. Atoms count as bonded within 1.22 times the sum of their covalent radii plus 0.1 Å, and hollows of different stacking aren't told apart. Wavenumbers are with the slab held still, so by the reduced mass the stretch of a bond to one of its atoms is too low, by up to about half where that atom is much the lighter.", "search": "The learned potential PET-MAD relaxed 112 starts, which were made by bringing the free molecule down onto the face, so a form that lies behind a barrier isn't among them. It then tried 96 changes to the lowest. Another learned potential relaxed 144 more starts. DFT relaxed 5 of the proposed structures. Its metal stayed off the slab. ", "known_errors": ["Against 9 binding energies of H, O and small molecules on Ru, Rh and Ir, derived from measurements, the mean absolute error was 0.33 eV (29% of the mean size) in rev-vdW-DF2, 0.49 (43%) in r²SCAN+rVV10, 0.33 (29%) in optB88-vdW and 0.29 (25%) in RPBE. In rev-vdW-DF2, all of them were too strong. RPBE's error is mostly that of NH₃ and two alkanes, which it binds too weakly or not at all. In rev-vdW-DF2, 7 differences between them of over 0.2 eV (0.61 on average) were 25% off, and 100% had the right sign. So rev-vdW-DF2 missed our pass mark (0.2 eV and 25%, with differences under 50% off and 85% right in sign). Trends between faces are barely tested. No measured case had a halogen, a precursor or a large ligand, or was on Mo or a compound.", "In all 26 whole reactions that were checked against tabulated enthalpies (of metal halides, carbonyls and RuO₄), all four methods put the way from the gaseous precursor to the film too far uphill, by a mean 1.6 to 1.9 eV a molecule (47% to 57% of the mean size). Their spread doesn't show this error, and how it's shared among the steps is unknown.", "A random 75 early fragments were searched again, about three times as hard and from another seed. In rev-vdW-DF2 that found a state over 0.1 eV lower (3% of a mean formation energy) in 6 of them, by at most 0.8 eV. The larger ones among them had had about 50 to 65 starts on PET-MAD, where later ones have 112."], "adsorption_energy_eV": {"reaction": "MoF6(g) → MoF6*", "rev-vdW-DF2": -1.53, "r²SCAN+rVV10": -2.25, "optB88-vdW": -1.74, "RPBE": -0.79, "range": "1.46 eV, 93% of their mean size (0.72 eV without RPBE)", "signs": "agree"}, "formation_energy_eV": {"reaction": "Mo(solid) + 6 HF(g) → MoF6* + 3 H2(g)", "rev-vdW-DF2": -2.97, "r²SCAN+rVV10": -3.79, "optB88-vdW": -3.62, "RPBE": -1.93, "range": "1.86 eV, 60% of their mean size (0.82 eV without RPBE)", "signs": "agree"}, "desorption": {"about": "Whole, by detailed balance with an ideal gas, assuming that every collision sticks with no barrier, on 15 sites a nm². It may react sooner. The adsorbate's atoms vibrate harmonically on a rigid slab, with imaginary modes and those under 50 cm⁻¹ raised to that, which understates the entropy of what is loosely bound.", "°C": [200, 300, 400], "rev-vdW-DF2_zero_point_change_on_adsorbing_eV": -0.03, "free_energy_of_adsorption_at_10_Pa_eV": {"rev-vdW-DF2": [-0.39, -0.17, 0.06], "r²SCAN+rVV10": [-1.11, -0.88, -0.66], "optB88-vdW": [-0.6, -0.38, -0.15], "RPBE": [0.35, 0.57, 0.8]}, "log10_rate_constant_per_s": {"rev-vdW-DF2": [-0.5, 2.2, 4.1], "r²SCAN+rVV10": [-8.1, -4.1, -1.3], "optB88-vdW": [-2.7, 0.4, 2.5], "RPBE": [7.4, 8.8, 9.6], "range": [15.5, 12.9, 10.9], "range_without_RPBE": [7.6, 6.3, 5.4]}}, "in_rev-vdW-DF2": {"bonded": "F to 1 Si (×2); F to 1 Mo", "bonds_to_the_slab_Å": {"F3–Si(s)": [1.74], "F4–Si(s)": [1.74], "F7–Mo(s)": [2.21]}, "own_bonds_Å": {"Mo1–F2": 1.87, "Mo1–F3": 2.21, "Mo1–F4": 2.21, "Mo1–F5": 1.87, "Mo1–F6": 1.84, "Mo1–F7": 1.99}, "bader_charge_e": -1.64, "bader_charges_e": {"Mo1": 2.45, "F2": -0.57, "F3": -0.84, "F4": -0.84, "F5": -0.57, "F6": -0.56, "F7": -0.7}, "work_function_eV": {"clean": 4.92, "with_it": 5.79}, "d_band_centre_of_the_bonded_atoms_when_clean_eV": -0.32, "moment_of_the_cell_μB": 1.82, "largest_move_of_a_slab_atom_Å": 0.08, "wavenumbers_cm-1": "45 45 63 89 100 113 128 145 170 178 192 213 263 298 300 413 419 439 609 668 680", "poses_and_their_eV_above_it_on_the_structures_mesh": [["F to 1 Si (×2); F to 1 Mo", 0.0], ["F to 2 Mo; F to 1 Si", 0.08], ["F to 2 Mo", 0.44], ["F to 1 Mo (×2)", 0.46]], "structure_Å": "Mo1 0.00 0.00 2.96; F2 -0.24 1.68 3.73; F3 0.14 -1.82 1.72; F4 -1.83 0.01 1.72; F5 1.69 -0.12 3.73; F6 -1.04 -1.12 3.99; F7 0.67 0.73 1.23; Si(s) -0.08 -2.00 0.00; Si(s) -1.99 -0.23 0.00; Mo(s) 0.40 0.43 -0.94"}, "run_times": ["a search for a fragment's poses with the learned potential PET-MAD (61 atoms): 691 s on 16 vCPUs (AMD EPYC).", "relaxations with a learned potential, and not DFT (61 atoms): 23 s on one shared H100.", "rev-vdW-DF2 relaxation of a slab, 6 runs (54 to 61 atoms): 20 to 309 s each on 16 vCPUs (AMD EPYC, Intel Xeon).", "rev-vdW-DF2 single point on a slab, with a search for lower electronic states, 4 runs (54 to 61 atoms): 17 to 461 s each on 16 vCPUs (AMD EPYC, Intel Xeon).", "r²SCAN+rVV10 single point on a slab, with a search for lower electronic states, 2 runs (54 to 61 atoms): 51 to 550 s each on 16 vCPUs (AMD EPYC, Intel Xeon).", "optB88-vdW single point on a slab, with a search for lower electronic states, 2 runs (54 to 61 atoms): 41 to 419 s each on 16 vCPUs (Intel Xeon).", "RPBE single point on a slab, with a search for lower electronic states, 2 runs (54 to 61 atoms): 41 to 140 s each on 16 vCPUs (AMD EPYC, Intel Xeon).", "rev-vdW-DF2 force constants of an adsorbate by finite differences in the DFT code, 2 runs (61 atoms): 263 to 292 s each on 16 vCPUs (AMD EPYC)."]}